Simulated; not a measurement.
{"formula": "MgRhAsO6", "space_group": "P-31c", "property": "a calculation that gave no result", "of": {"calculation": "the electrons' response", "settings": {"functional": "hse06"}}, "method": {"name": "the electrons' response in HSE06, for the crystal as relaxed in r²SCAN", "program": "dft"}, "notes": ["The remaining notes are on the crystal's structure and ground state.", "r²SCAN can choose the wrong magnetic order, or give one to a crystal that really has none."], "caution": "The crystal's structure or ground state is in some doubt; see the notes after the results.", "structure": {"cell": {"a": 4.935, "c": 8.867}, "sites": [["Mg", "2b", 0, 0, 0], ["Rh", "2c", "1/3", "2/3", 0.25], ["As", "2d", "2/3", "1/3", 0.25], ["O", "12i", 0.0179, 0.3622, 0.6362]], "relaxed_in": "r²SCAN", "starting_structure": "a calculated one from the Alexandria database"}, "ground_state": {"method": "r²SCAN", "program": "dft", "energy_above_hull_meV_per_atom": 101, "magnetic_order": "antiferromagnetic"}, "notes_on_the_results": {"notes": ["The electrons, or their response, did not reach self-consistency.", "The remaining notes are on the crystal's structure and ground state.", "Without a U, the gap in r²SCAN of a compound with moments on an open d shell can be several times too narrow.", "The ground state leaves out spin–orbit coupling, which is strong on Rh, and can change or remove the moments, and with them the order and any gap."]}, "run_times": {"this_calculation": ["HSE06 single point (18 atoms, 48 k-points, spin-polarised): 2.5 min on 16 vCPUs (Intel Xeon).", "HSE06 DFPT permittivity and Born charges with their ground state, stopped by an error, 2 runs (18 atoms, 48 k-points, spin-polarised): 3.0 to 3.8 min each on 32 vCPUs.", "Together these used 4.3 vCPU-hours."]}}